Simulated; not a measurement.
{"formula": "NaSm(SeO3)(SeO4)", "space_group": "P2_1/c", "property": "band gap under pressure", "method": {"name": "r²SCAN, from cells of slightly less and more volume with the shape and atoms relaxed, at 0 K", "program": "our DFT code", "known_error": "In our tests of r²SCAN on nine mostly stiff crystals without moments, the gap's dE/d ln V was on average 1.0 eV from the measured one and its dE/dP 7 meV per GPa, though a soft crystal's error per GPa can be many times that; none of those tests used our PAW files with 4f in the core."}, "notes": ["With 4f held in the core, the band edges are those of the other electrons, and the real crystal may have a 4f level between them.", "The remaining notes are on the crystal's structure and ground state.", "Sm is calculated as trivalent, with its 4f electrons held in the core, so their moment and levels are left out. Its PAW file is pslibrary's, regenerated with an added f projector that was set by agreement with VASP.", "Sm's empty 4f level may really lie below the conduction band, and narrow the gap.", "The gap in r²SCAN is usually too narrow, unless a real 4f level lies inside it."], "caution": "Some of these results are doubtful; see the notes after them.", "values": {"gap_slope_with_pressure_meV_per_GPa": 63.0, "gap_slope_with_log_volume_eV": -3.05, "least_direct_gap_slope_with_log_volume_eV": -3.05, "hydrostatic_bulk_modulus_GPa": 48.4}, "structure": {"cell": {"a": 10.628, "b": 6.915, "c": 8.265, "beta": 91.28}, "sites": [["Na", "4e", 0.0634, 0.1263, 0.3113], ["Sm", "4e", 0.4164, 0.6522, 0.6948], ["Se", "4e", 0.1601, 0.644, 0.4584], ["Se", "4e", 0.328, 0.1723, 0.5539], ["O", "4e", 0.0568, 0.6812, 0.953], ["O", "4e", 0.1166, 0.0276, 0.834], ["O", "4e", 0.1875, 0.5661, 0.6455], ["O", "4e", 0.3051, 0.7224, 0.4221], ["O", "4e", 0.3419, 0.1174, 0.3577], ["O", "4e", 0.4082, 0.5025, 0.1607], ["O", "4e", 0.4478, 0.1581, 0.0652]], "relaxed_in": "r²SCAN", "starting_structure": "a measured one from the Crystallography Open Database"}, "ground_state": {"method": "r²SCAN", "program": "our DFT code", "energy_above_hull_meV_per_atom": 0, "band_gap_eV": 4.33, "magnetic_order_without_4f_moments": "none"}, "notes_on_the_results": {"notes": ["With 2% less and more volume (steps of 0.02 in ln V), and the shape and atoms relaxed, the pressure changes by +1.02 and −0.92 GPa, which is a bulk modulus of 48.4 GPa. Each 1% of volume changes a by 0.72%, b by 0.13% and c by 0.15%, and the angles too.", "The r²SCAN gap changes by +60 meV when squeezed and by −62 meV when stretched, so dE/d ln V is −3.05 eV and dE/dP is 63.0 meV per GPa.", "The gap stays direct, so the least direct gap has nearly the same slope.", "Its elastic constants didn't settle whether the structure is mechanically stable, and these results are for it with its symmetry kept."]}, "run_times": {"this_property": ["Our DFT code, r²SCAN relaxation in a fixed cell, 7 runs (44 atoms, 72 k-points): from 30 s (4 steps) to 3.2 min (8 steps) on 16 vCPUs, summing to 14 min.", "Our DFT code, r²SCAN single point with band energies, 3 runs (44 atoms, 18 k-points, bands at 39 k-points): 11 to 34 s each on 16 vCPUs, summing to 64 s.", "Together these used 4.1 vCPU-hours."]}}